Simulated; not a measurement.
{"material": "amorphous SiO₂/largely crystalline HfO₂ with an oxide layer of 50% Ce and 50% Ti", "family": "dipole layers between amorphous silica and largely crystalline hafnia", "design": {"dopant": "Ti", "codopant": "Ce", "share": 50}, "added_cations_1e14_per_cm2": {"Ce": 3.63, "Ti": 3.63}, "method": "Learned potentials made this structure. NEP89 quenched the two films, and PET-MAD relaxed them, and then, with every mass set to 25 u, melted the middle of the stack at 5000 K, held it at 3200 K for 4.5 ps, cooled it to 1400 K in 9 ps and then to 100 K, and relaxed it. r²SCAN at 500 eV (PAW, Γ point, dipole correction) then relaxed it for up to 12 steps, towards 0.12 eV/Å. Atoms tagged 0 stayed where the potentials put them, and those tagged 2 moved as one body. The undoped stacks' and crystalline oxides' values were calculated beforehand in the DFT code, with the same PAW files. A threshold shift is the vacuum step of a blank, which is the same stack with a layer of HfO₂, less this stack's.", "check_against_measurements": "This method missed its check: for six elements, differences between mean shifts were 0.32 V off, where 0.25 was allowed and predicting no change gives 0.44. That supports a large change's direction, and not its size. The other quantities are unchecked. No measured shift was compared for Ce. Measured with Ti alone, in other stacks: about +0.25 V for 1 nm of its oxide (Maeng et al., Applied Physics Letters 96, 082905, 2010).", "limits": "There is no silicon channel, gate metal or fixed charge, and the layer was put at the interface by hand. The potentials have no explicit long-range electrostatics. PET-MAD's energies favour large dipoles more than r²SCAN's do, so it probably exaggerates differences between layers. The slab's free faces can set its gap. The melt's height is fixed by an assumed volume for each oxide, which the added thickness mostly repeats.", "note": "This is one small glass. Its step scatters from glass to glass by 0.6 to 1.2 V, depending on the layer, so only the mean of many is a prediction. A state's shares are as the DFT code divides it among the atoms, and another division would give other shares.", "zero_of_the_shifts": "The blank only adds HfO₂ to HfO₂, which should shift nothing, yet its vacuum step lies 0.26 ± 0.05 V from that of the stack with no layer, for an unknown cause. So the zero of these shifts is unsure by about that much, and those from the blank were mostly more negative than the measured ones.", "threshold_shift_of_all_cells_V": {"mean": -0.348, "standard_error": 0.055, "cells": 124, "mean_from_the_stack_with_no_layer": -0.085}, "r2SCAN": {"vacuum_step_hafnia_less_silica_eV": -1.155, "slab_gap_eV": 0.828, "highest_filled_state_shares": {"Si": 0.0, "O": 0.94, "Hf": 0.04, "Ti": 0.0, "Ce": 0.01}, "lowest_empty_state_shares": {"Si": 0.0, "O": 0.03, "Hf": 0.0, "Ti": 0.0, "Ce": 0.97}, "threshold_shift_V": -0.237, "largest_force_left_eV_per_angstrom": 0.118, "dopants": {"Ce": {"effective_coordination_number": 5.52, "oxygen_bond_angstrom": 2.28, "share_of_its_oxygens_on_Si": 0.26, "share_of_its_oxygens_on_Hf": 0.53}, "Ti": {"effective_coordination_number": 3.95, "oxygen_bond_angstrom": 1.831, "share_of_its_oxygens_on_Si": 0.38, "share_of_its_oxygens_on_Hf": 0.44}}, "Si_O_Si_bridges": 42, "oxygens_on_one_Si": 12, "O_O_bonds": 0}, "structure_from_the_learned_potentials": {"cell_angstrom": [10.5, 10.5, 29.0], "elements": "Si O O O O O O O O O Si Si O Si O O O O O Si O O Si Si Si O O Si O O O O O Si Si Si Si O O O Si O Si O O Si O Si O O O O O O O Si Si O O Si O Si Si O O Si O O O O O Si Hf Hf O Hf Hf O O O Hf O Hf O O O O O O O O O O O Hf Hf O O O O O O O O O O O Hf O O O Hf O Hf Hf O Hf O O Hf O Hf Hf O O Hf O O Hf O O Hf Hf O Hf O O O Hf O Hf O O Hf O Ti O O O Ti O O O O Ce O Ti O Ce Ce Ce O O O O O O Ti", "tags": "010010000000111110100001100110100011110101010110101010110010011000011110111212122212222222211122112221121221121212111212122211122111212111121221111111111111111111111111", "positions_angstrom": [[1.001, 0.464, 6.137], [0.723, 9.5, 10.019], [0.733, 9.462, 5.51], [10.414, 1.648, 5.795], [1.672, 8.831, 12.518], [9.079, 9.995, 8.474], [3.467, 5.588, 7.349], [7.79, 6.24, 5.149], [2.524, 7.428, 5.524], [0.857, 7.606, 7.462], [3.625, 1.691, 6.6], [9.263, 5.832, 5.731], [8.767, 2.108, 12.488], [1.675, 9.29, 14.114], [6.105, 2.03, 12.432], [8.835, 4.838, 12.206], [2.728, 6.688, 16.856], [1.061, 4.887, 7.698], [10.325, 0.124, 12.214], [0.24, 6.236, 8.091], [2.949, 3.075, 7.087], [9.174, 3.035, 7.828], [0.988, 7.881, 5.859], [7.766, 5.147, 11.023], [2.101, 5.882, 10.327], [4.939, 6.402, 5.2], [7.831, 2.153, 5.771], [10.054, 1.632, 11.648], [0.623, 6.296, 9.686], [4.55, 7.909, 7.281], [6.392, 4.204, 11.216], [6.599, 3.22, 7.828], [0.977, 0.293, 7.742], [2.572, 4.368, 7.961], [6.195, 2.528, 10.91], [10.495, 0.091, 9.038], [8.127, 8.168, 11.501], [1.312, 2.89, 14.867], [10.41, 6.859, 5.139], [4.924, 7.828, 12.038], [3.802, 6.824, 6.316], [7.558, 2.334, 10.009], [9.294, 2.764, 6.205], [8.254, 4.779, 9.517], [5.089, 1.95, 5.933], [4.438, 8.018, 10.498], [2.758, 4.559, 9.555], [7.906, 3.385, 8.806], [0.644, 2.792, 12.002], [3.947, 0.714, 7.834], [3.779, 1.65, 15.398], [9.305, 6.053, 7.356], [10.19, 1.386, 10.004], [6.349, 5.993, 7.311], [9.75, 8.099, 11.705], [2.527, 1.83, 14.421], [7.565, 9.588, 8.804], [6.233, 4.165, 5.374], [7.609, 9.238, 10.411], [6.339, 5.727, 5.704], [6.504, 0.295, 8.579], [4.94, 0.446, 9.115], [0.419, 9.254, 11.59], [2.498, 0.951, 5.689], [7.126, 8.416, 7.786], [6.422, 2.822, 6.241], [9.533, 4.225, 5.479], [7.597, 6.743, 10.974], [5.509, 7.222, 9.557], [4.992, 1.792, 10.068], [4.458, 9.596, 9.946], [5.906, 7.376, 8.016], [1.77, 2.878, 19.652], [8.598, 2.692, 19.789], [8.972, 4.296, 14.852], [8.798, 7.034, 23.432], [5.091, 8.432, 19.508], [1.794, 8.289, 21.848], [2.945, 8.768, 14.937], [1.798, 0.314, 22.043], [3.547, 9.701, 22.332], [5.297, 8.289, 21.85], [9.22, 9.07, 15.982], [0.05, 5.885, 23.856], [3.547, 3.078, 23.803], [8.797, 5.562, 22.046], [0.047, 8.324, 23.805], [5.296, 3.038, 21.847], [7.043, 3.077, 23.802], [7.047, 8.327, 23.808], [3.548, 0.638, 23.856], [3.42, 7.096, 19.567], [3.696, 4.34, 20.239], [0.18, 5.185, 16.623], [3.548, 4.45, 22.332], [0.047, 9.699, 22.334], [0.962, 2.18, 17.742], [5.508, 7.472, 15.165], [0.048, 3.076, 23.801], [7.046, 0.637, 23.861], [1.798, 3.039, 21.847], [7.038, 8.921, 19.976], [5.362, 6.757, 17.959], [3.548, 5.887, 23.859], [0.098, 1.638, 19.964], [8.796, 8.289, 21.85], [5.299, 0.313, 22.042], [0.158, 0.288, 18.387], [5.79, 1.642, 17.609], [5.296, 5.564, 22.043], [0.281, 7.042, 19.576], [7.047, 9.7, 22.336], [1.689, 9.541, 18.153], [1.799, 7.034, 23.43], [5.396, 2.727, 19.766], [5.328, 4.121, 18.171], [4.108, 8.114, 16.384], [8.796, 0.313, 22.047], [3.565, 9.519, 20.269], [5.298, 1.784, 23.43], [1.753, 4.701, 18.606], [8.797, 1.785, 23.432], [5.297, 7.034, 23.432], [7.046, 5.888, 23.856], [3.5, 1.988, 19.364], [4.823, 2.965, 16.45], [7.816, 1.964, 15.592], [0.048, 0.637, 23.857], [1.798, 1.786, 23.43], [10.498, 9.511, 20.208], [6.968, 1.559, 20.053], [1.853, 8.406, 19.733], [7.046, 4.45, 22.332], [8.724, 1.304, 18.118], [0.048, 4.45, 22.331], [8.776, 3.926, 18.002], [7.07, 4.101, 20.226], [7.397, 9.818, 16.105], [8.909, 8.172, 19.697], [1.8, 5.564, 22.04], [10.246, 5.349, 18.64], [3.543, 8.328, 23.802], [8.796, 3.039, 21.848], [3.695, 5.388, 18.514], [9.39, 9.051, 17.948], [7.325, 0.898, 16.961], [1.82, 0.42, 14.096], [1.943, 5.31, 11.812], [10.348, 4.171, 20.22], [6.066, 7.312, 13.442], [10.185, 0.366, 16.253], [0.263, 8.63, 14.671], [6.16, 4.133, 15.609], [7.588, 8.352, 13.029], [7.386, 3.3, 13.626], [3.28, 4.231, 16.569], [1.657, 3.919, 12.956], [4.76, 9.301, 17.783], [9.451, 6.172, 14.013], [7.077, 5.56, 17.132], [9.98, 2.619, 16.25], [6.832, 5.749, 13.509], [1.335, 5.443, 14.257], [3.022, 7.228, 10.278], [3.063, 2.799, 13.174], [8.575, 7.074, 15.713], [8.414, 6.492, 18.654], [1.856, 5.267, 15.997]]}, "structure_after_r2SCAN": {"cell_angstrom": [10.5, 10.5, 29.0], "elements": "Si O O O O O O O O O Si Si O Si O O O O O Si O O Si Si Si O O Si O O O O O Si Si Si Si O O O Si O Si O O Si O Si O O O O O O O Si Si O O Si O Si Si O O Si O O O O O Si Hf Hf O Hf Hf O O O Hf O Hf O O O O O O O O O O O Hf Hf O O O O O O O O O O O Hf O O O Hf O Hf Hf O Hf O O Hf O Hf Hf O O Hf O O Hf O O Hf Hf O Hf O O O Hf O Hf O O Hf O Ti O O O Ti O O O O Ce O Ti O Ce Ce Ce O O O O O O Ti", "tags": "010010000000111110100001100110100011110101010110101010110010011000011110111212122212222222211122112221121221121212111212122211122111212111121221111111111111111111111111", "positions_angstrom": [[1.001, 0.464, 6.137], [0.717, 9.505, 10.0], [0.733, 9.462, 5.51], [10.414, 1.648, 5.795], [1.572, 8.818, 12.508], [9.079, 9.995, 8.474], [3.467, 5.588, 7.349], [7.79, 6.24, 5.149], [2.524, 7.428, 5.524], [0.857, 7.606, 7.462], [3.625, 1.691, 6.6], [9.263, 5.832, 5.731], [8.667, 2.093, 12.462], [1.488, 9.282, 14.091], [6.004, 2.021, 12.385], [8.777, 4.845, 12.206], [2.528, 6.633, 16.764], [1.061, 4.887, 7.698], [10.205, 0.099, 12.157], [0.24, 6.236, 8.091], [2.949, 3.075, 7.087], [9.174, 3.035, 7.828], [0.988, 7.881, 5.859], [7.715, 5.148, 11.017], [2.09, 5.884, 10.318], [4.939, 6.402, 5.2], [7.831, 2.153, 5.771], [9.944, 1.616, 11.606], [0.606, 6.29, 9.691], [4.55, 7.909, 7.281], [6.343, 4.202, 11.203], [6.599, 3.22, 7.828], [0.977, 0.293, 7.742], [2.572, 4.368, 7.961], [6.147, 2.531, 10.869], [10.49, 0.094, 9.024], [8.072, 8.168, 11.499], [1.156, 2.903, 14.816], [10.41, 6.859, 5.139], [4.889, 7.839, 12.011], [3.802, 6.824, 6.316], [7.535, 2.34, 10.007], [9.294, 2.764, 6.205], [8.23, 4.785, 9.524], [5.089, 1.95, 5.933], [4.415, 8.019, 10.465], [2.756, 4.562, 9.556], [7.906, 3.385, 8.806], [0.532, 2.791, 11.941], [3.947, 0.714, 7.834], [3.573, 1.589, 15.361], [9.305, 6.053, 7.356], [10.142, 1.389, 9.97], [6.349, 5.993, 7.311], [9.692, 8.076, 11.643], [2.336, 1.805, 14.378], [7.565, 9.588, 8.804], [6.233, 4.165, 5.374], [7.564, 9.238, 10.411], [6.339, 5.727, 5.704], [6.504, 0.295, 8.579], [4.936, 0.44, 9.098], [0.346, 9.242, 11.549], [2.498, 0.951, 5.689], [7.126, 8.416, 7.786], [6.422, 2.822, 6.241], [9.533, 4.225, 5.479], [7.52, 6.74, 11.01], [5.5, 7.213, 9.552], [4.96, 1.806, 10.018], [4.452, 9.596, 9.93], [5.906, 7.376, 8.016], [1.532, 2.832, 19.599], [8.354, 2.655, 19.731], [8.835, 4.241, 14.799], [8.544, 6.981, 23.366], [4.851, 8.388, 19.461], [1.541, 8.235, 21.782], [2.744, 8.778, 14.94], [1.544, 0.261, 21.977], [3.293, 9.648, 22.266], [5.043, 8.236, 21.784], [8.997, 9.041, 15.912], [-0.203, 5.831, 23.79], [3.293, 3.024, 23.737], [8.544, 5.509, 21.98], [-0.206, 8.271, 23.739], [5.042, 2.985, 21.781], [6.79, 3.023, 23.736], [6.793, 8.274, 23.742], [3.295, 0.584, 23.79], [3.167, 7.062, 19.451], [3.456, 4.294, 20.171], [-0.025, 5.214, 16.556], [3.294, 4.396, 22.266], [-0.206, 9.646, 22.268], [0.72, 2.151, 17.693], [5.322, 7.465, 15.093], [-0.206, 3.023, 23.735], [6.793, 0.584, 23.795], [1.544, 2.986, 21.781], [6.799, 8.865, 19.913], [5.158, 6.671, 17.894], [3.294, 5.834, 23.793], [-0.146, 1.594, 19.909], [8.543, 8.236, 21.784], [5.046, 0.26, 21.976], [-0.092, 0.251, 18.331], [5.598, 1.574, 17.526], [5.042, 5.51, 21.977], [0.046, 7.019, 19.477], [6.793, 9.646, 22.27], [1.432, 9.516, 18.084], [1.545, 6.981, 23.364], [5.149, 2.664, 19.725], [5.101, 4.055, 18.111], [3.923, 8.065, 16.325], [8.543, 0.259, 21.981], [3.322, 9.472, 20.194], [5.044, 1.731, 23.364], [1.521, 4.653, 18.541], [8.543, 1.732, 23.366], [5.043, 6.981, 23.366], [6.792, 5.835, 23.79], [3.259, 1.942, 19.288], [4.602, 2.904, 16.414], [7.626, 1.962, 15.517], [-0.206, 0.584, 23.791], [1.545, 1.733, 23.364], [10.241, 9.472, 20.132], [6.734, 1.524, 20.003], [1.614, 8.383, 19.668], [6.792, 4.397, 22.266], [8.489, 1.295, 18.046], [-0.205, 4.397, 22.265], [8.548, 3.913, 17.902], [6.828, 4.073, 20.118], [7.184, 9.79, 15.966], [8.672, 8.137, 19.634], [1.546, 5.511, 21.974], [10.042, 5.322, 18.571], [3.29, 8.275, 23.736], [8.543, 2.985, 21.782], [3.459, 5.33, 18.454], [9.112, 9.034, 17.88], [7.129, 0.86, 16.861], [1.593, 0.416, 14.058], [1.947, 5.325, 11.812], [10.096, 4.139, 20.143], [5.999, 7.316, 13.42], [9.931, 0.349, 16.174], [0.072, 8.608, 14.616], [5.937, 4.07, 15.574], [7.558, 8.345, 13.041], [7.234, 3.294, 13.591], [3.073, 4.183, 16.525], [1.543, 3.909, 12.89], [4.564, 9.242, 17.728], [9.326, 6.146, 14.007], [6.862, 5.426, 17.17], [9.776, 2.591, 16.168], [6.758, 5.74, 13.527], [1.119, 5.422, 14.188], [3.001, 7.233, 10.251], [2.916, 2.749, 13.134], [8.394, 7.041, 15.655], [8.186, 6.458, 18.571], [1.653, 5.216, 15.929]]}, "run_times": ["melt and quench of 2 cells with the learned potential PET-MAD, 64 runs (168 atoms): 2,435 to 5,540 s each on 4 vCPUs (AMD EPYC, Intel Xeon).", "r²SCAN relaxation, 128 runs (168 atoms): 388 to 6,854 s each on 16 vCPUs (AMD EPYC, Intel Xeon).", "HSE06 single point, 3 runs (168 atoms): 588 to 840 s each on 16 vCPUs (AMD EPYC)."]}